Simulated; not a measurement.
{"formula": "Cu2MgMnS4", "space_group": "I-42m", "property": "magnetic moments under pressure", "method": {"name": "r²SCAN, from cells of slightly less and more volume with the shape and atoms relaxed, at 0 K", "program": "dft", "known_error": "In our tests of r²SCAN on three strongly magnetic metals, the net moment's fall with pressure was within 12% of the measured one in two of them, but three times too small in YFe₂, and in 29 crystals whose d ln m/d ln V was 1 or more, another meta-GGA found no magnetic order in half, and typically differed by a factor of two in the rest."}, "notes": ["The remaining notes are on the crystal's structure and ground state.", "Without a U, r²SCAN can turn an insulating sulfide or selenide with moments into a metal, as r²SCAN did GaV₄S₈ in our tests, though most such metals had no gap in HSE06 either.", "r²SCAN can give a metal moments that are too large, or that the real one lacks, and can choose the wrong order."], "caution": "The crystal's structure or ground state is in some doubt; see the notes after the results.", "values": {"log_moment_slope_with_log_volume": 1.02, "hydrostatic_bulk_modulus_GPa": 70.9}, "structure": {"cell": {"a": 5.401, "c": 10.584}, "sites": [["Cu", "4d", 0, 0.5, 0.25], ["Mg", "2a", 0, 0, 0], ["Mn", "2b", 0, 0, 0.5], ["S", "8i", 0.2377, 0.2377, 0.3672]], "relaxed_in": "r²SCAN", "starting_structure": "a calculated one from the Alexandria database"}, "ground_state": {"method": "r²SCAN", "program": "dft", "energy_above_hull_meV_per_atom": 58, "magnetic_order": "ferrimagnetic"}, "notes_on_the_results": {"notes": ["With 2% less and more volume (steps of 0.02 in ln V), and the shape and atoms relaxed, in the same magnetic order, the pressure changes by +1.48 and −1.36 GPa, which is a bulk modulus of 70.9 GPa. Each 1% of volume changes a by 0.33% and c by 0.34%.", "The integral of the spin density's size, which is 0.66 μB per atom, changes by −2.09% when squeezed and by +2.00% when stretched, so d ln m/d ln V is 1.02. The net moment doesn't change.", "The remaining notes are on the crystal's structure and ground state.", "The Mn ions lie on a symmetry axis and, by a rough count from the net moment, may have their d level partly filled. Uniform strains that split it led to no clearly lower state, but no run started from a Jahn–Teller distortion that alternates from ion to ion. So r²SCAN could have missed a gap that needs such a distortion, or an order of the orbitals or charges."]}, "run_times": {"this_property": ["r²SCAN relaxation in a fixed cell, 5 runs (8 atoms, 600 k-points, spin-polarised): from 15 s (1 step) to 21 s (3 steps) on 16 vCPUs (AMD EPYC), summing to 85 s."]}}